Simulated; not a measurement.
{"material": "amorphous SiO₂/largely crystalline HfO₂ with an oxide layer of 75% Dy and 25% Cs", "family": "dipole layers between amorphous silica and largely crystalline hafnia", "design": {"dopant": "Dy", "codopant": "Cs", "share": 25}, "added_cations_1e14_per_cm2": {"Cs": 1.81, "Dy": 5.44}, "method": "Learned potentials made this structure. NEP89 quenched the two films, and PET-MAD relaxed them, and then, with every mass set to 25 u, melted the middle of the stack at 5000 K, held it at 3200 K for 4.5 ps, cooled it to 1400 K in 9 ps and then to 100 K, and relaxed it. r²SCAN in our DFT code at 500 eV (PAW, Γ point, dipole correction) then relaxed it for up to 12 steps, towards 0.12 eV/Å. Atoms tagged 0 stayed where the potentials put them, and those tagged 2 moved as one body. The undoped stacks' and crystalline oxides' values were calculated beforehand in our DFT code, with the same PAW files. A threshold shift is the vacuum step of a blank, which is the same stack with a layer of HfO₂, less this stack's. The learned potential is poor for open 4f shells, so it melted Y in place of Dy, and only the DFT relaxation tells the two apart. There Dy is trivalent, with its 4f electrons held in the core, so their levels are left out of the gap.", "check_against_measurements": "This method missed its check: for six elements, differences between mean shifts were 0.32 V off, where 0.25 was allowed and predicting no change gives 0.44. That supports a large change's direction, and not its size. The other quantities are unchecked. No measured shift was compared for Cs. Measured with Dy alone, in other stacks: about −0.25 V from a 1 nm cap, of which an unknown share reached the interface (Van Elshocht et al., Journal of Vacuum Science and Technology B 27, 209, 2009).", "limits": "There is no silicon channel, gate metal or fixed charge, and the layer was put at the interface by hand. The potentials have no explicit long-range electrostatics. PET-MAD's energies favour large dipoles more than r²SCAN's do, so it probably exaggerates differences between layers. The slab's free faces can set its gap. The melt's height is fixed by an assumed volume for each oxide, which the added thickness mostly repeats.", "note": "This is one small glass. Its step scatters from glass to glass by 0.6 to 1.2 V, depending on the layer, so only the mean of many is a prediction. A state's shares are as our DFT code divides it among the atoms, and another division would give other shares.", "caution": "Some of these results are doubtful; see the notes after them.", "zero_of_the_shifts": "The blank only adds HfO₂ to HfO₂, which should shift nothing, yet its vacuum step lies 0.26 ± 0.05 V from that of the stack with no layer, for an unknown cause. So the zero of these shifts is unsure by about that much, and those from the blank were mostly more negative than the measured ones.", "threshold_shift_of_all_cells_V": {"mean": -0.76, "standard_error": 0.079, "cells": 125, "mean_from_the_stack_with_no_layer": -0.489}, "r2SCAN": {"vacuum_step_hafnia_less_silica_eV": 1.345, "slab_gap_eV": 2.37, "highest_filled_state_shares": {"Si": 0.0, "O": 0.94, "Hf": 0.03, "Dy": 0.02, "Cs": 0.0}, "lowest_empty_state_shares": {"Si": 0.35, "O": 0.62, "Hf": 0.0, "Dy": 0.0, "Cs": 0.02}, "threshold_shift_V": -2.197, "largest_force_left_eV_per_angstrom": 0.118, "dopants": {"Cs": {"effective_coordination_number": 5.93, "oxygen_bond_angstrom": 3.157, "share_of_its_oxygens_on_Si": 0.79, "share_of_its_oxygens_on_Hf": 0.21}, "Dy": {"effective_coordination_number": 5.12, "oxygen_bond_angstrom": 2.247, "share_of_its_oxygens_on_Si": 0.13, "share_of_its_oxygens_on_Hf": 0.83}}, "Si_O_Si_bridges": 44, "oxygens_on_one_Si": 7, "O_O_bonds": 0}, "structure_from_the_learned_potentials": {"cell_angstrom": [10.5, 10.5, 30.0], "elements": "Si O Si O O O O O O Si O O O O Si Si O Si O Si O O O O Si O Si Si O O Si O O Si Si Si O O O Si O Si O O O Si Si Si Si O O O O O O O O O O O Si Si O O Si O O Si O O O O O O O Hf Hf O O Hf O O O Hf O O Hf O Hf O O Hf O Hf O O Hf Hf O O Hf O O Hf O O O O Hf Hf Hf O O O O O Hf O Hf O O O O O O O O Hf Hf O O O Hf Hf Hf O O O O O O Hf Hf O O O O Dy Dy O O Dy Dy O O O O Cs Dy O Dy Cs", "tags": "000101000011010100011110011110011111011001010010000110010001110111100011112121111121212121212111112212112121222211122122222112111221221212221222111111111111111111", "positions_angstrom": [[9.522, 5.212, 6.707], [1.116, 10.161, 7.917], [8.882, 2.516, 6.7], [1.122, 0.257, 13.227], [2.77, 6.05, 5.874], [9.271, 1.376, 13.303], [8.828, 3.955, 5.923], [6.67, 3.954, 9.273], [2.35, 8.626, 5.992], [1.227, 9.735, 6.328], [0.911, 7.951, 13.495], [0.382, 5.617, 11.987], [7.623, 1.512, 6.433], [4.337, 8.455, 10.163], [9.323, 7.994, 6.646], [2.573, 5.176, 9.325], [2.025, 3.406, 5.612], [4.542, 7.228, 9.157], [2.175, 1.933, 7.662], [5.343, 1.245, 12.313], [8.829, 10.334, 11.119], [0.085, 1.162, 9.512], [4.331, 1.501, 13.493], [5.944, 7.46, 8.339], [6.15, 8.318, 6.959], [4.912, 0.039, 11.318], [0.073, 6.543, 13.327], [0.515, 7.641, 9.335], [2.752, 0.304, 9.856], [8.635, 5.38, 8.074], [1.447, 2.0, 6.205], [6.84, 0.837, 12.786], [7.914, 1.9, 10.299], [8.113, 7.961, 14.24], [0.359, 1.706, 13.298], [0.304, 4.199, 11.17], [1.71, 0.561, 5.484], [5.498, 2.49, 11.19], [6.641, 1.262, 18.87], [3.375, 7.465, 6.442], [9.518, 6.581, 5.864], [8.33, 0.237, 12.658], [7.717, 8.217, 6.539], [4.02, 5.826, 9.847], [3.365, 7.484, 8.068], [2.111, 4.739, 6.588], [1.896, 9.295, 13.439], [8.258, 4.146, 9.049], [6.875, 0.624, 7.599], [3.033, 4.495, 7.883], [9.944, 7.774, 8.152], [8.452, 9.378, 13.488], [0.467, 2.853, 12.08], [5.924, 9.937, 7.051], [8.842, 2.826, 8.298], [0.353, 8.464, 10.594], [4.935, 7.755, 5.987], [0.576, 4.932, 7.086], [10.242, 9.147, 5.958], [1.445, 6.372, 9.169], [8.977, 0.735, 9.754], [6.425, 2.417, 9.883], [5.98, 1.523, 8.591], [8.976, 6.895, 13.31], [3.606, 9.758, 10.844], [9.356, 4.316, 10.322], [0.323, 5.562, 14.568], [1.67, 0.915, 8.815], [10.326, 1.927, 6.328], [8.086, 10.448, 8.444], [1.702, 4.146, 10.238], [2.764, 9.177, 12.065], [8.456, 8.993, 20.564], [4.828, 9.953, 16.851], [1.479, 4.781, 24.511], [0.148, 3.998, 15.753], [8.484, 6.226, 22.981], [8.403, 3.713, 20.544], [10.165, 9.299, 18.812], [8.456, 10.494, 19.052], [2.911, 4.151, 19.298], [10.225, 1.3, 18.89], [6.727, 2.39, 22.505], [10.117, 2.598, 20.404], [1.472, 2.338, 24.448], [2.812, 9.298, 14.78], [3.228, 3.633, 24.087], [3.237, 6.688, 18.795], [6.729, 3.64, 24.092], [8.941, 3.854, 16.708], [4.982, 10.032, 24.508], [3.36, 2.558, 20.371], [10.226, 7.633, 22.49], [1.46, 0.057, 19.021], [8.442, 1.216, 20.812], [6.707, 3.834, 18.559], [6.711, 2.651, 20.365], [4.978, 10.409, 19.105], [6.732, 10.36, 22.694], [8.485, 10.038, 24.506], [6.765, 7.823, 20.342], [3.232, 5.104, 22.696], [3.281, 1.245, 18.803], [3.202, 7.877, 20.412], [10.228, 10.359, 22.684], [0.156, 4.208, 19.4], [3.227, 2.383, 22.5], [1.468, 9.12, 20.524], [4.982, 0.975, 22.985], [10.232, 8.887, 24.074], [1.48, 0.972, 22.973], [10.221, 2.387, 22.494], [1.572, 9.994, 17.072], [1.641, 7.135, 16.824], [6.708, 9.234, 18.757], [8.48, 2.345, 24.457], [4.982, 6.223, 22.984], [6.803, 6.654, 18.645], [3.233, 8.886, 24.078], [6.742, 7.638, 22.499], [3.236, 7.632, 22.495], [3.234, 10.356, 22.687], [4.976, 4.784, 24.516], [6.56, 7.712, 14.411], [4.992, 9.007, 20.578], [1.481, 7.59, 24.443], [4.967, 1.179, 20.821], [3.174, 8.391, 16.842], [10.199, 7.85, 20.371], [8.492, 7.594, 24.456], [6.731, 5.111, 22.702], [8.673, 7.951, 15.767], [8.48, 0.979, 22.979], [1.481, 6.218, 22.977], [1.53, 5.532, 18.585], [4.975, 2.341, 24.461], [8.513, 6.489, 20.811], [4.987, 7.591, 24.454], [8.481, 4.788, 24.512], [10.231, 5.105, 22.692], [5.011, 6.506, 20.841], [6.737, 8.888, 24.084], [10.227, 3.634, 24.083], [1.483, 10.032, 24.498], [10.209, 6.736, 18.592], [5.048, 3.717, 20.632], [5.342, 2.37, 16.064], [10.454, 8.425, 16.882], [3.872, 1.002, 15.6], [4.688, 7.164, 16.584], [1.506, 1.553, 20.79], [8.549, 5.148, 18.896], [6.483, 8.292, 16.699], [1.452, 6.527, 20.769], [1.566, 4.371, 16.942], [3.268, 9.202, 18.78], [0.799, 2.438, 14.663], [7.767, 7.616, 10.765], [4.956, 5.247, 19.034], [8.254, 0.246, 17.07], [7.252, 2.264, 16.942], [4.436, 5.105, 14.593]]}, "structure_after_r2SCAN": {"cell_angstrom": [10.5, 10.5, 30.0], "elements": "Si O Si O O O O O O Si O O O O Si Si O Si O Si O O O O Si O Si Si O O Si O O Si Si Si O O O Si O Si O O O Si Si Si Si O O O O O O O O O O O Si Si O O Si O O Si O O O O O O O Hf Hf O O Hf O O O Hf O O Hf O Hf O O Hf O Hf O O Hf Hf O O Hf O O Hf O O O O Hf Hf Hf O O O O O Hf O Hf O O O O O O O O Hf Hf O O O Hf Hf Hf O O O O O O Hf Hf O O O O Dy Dy O O Dy Dy O O O O Cs Dy O Dy Cs", "tags": "000101000011010100011110011110011111011001010010000110010001110111100011112121111121212121212111112212112121222211122122222112111221221212221222111111111111111111", "positions_angstrom": [[9.522, 5.212, 6.707], [1.116, 10.161, 7.917], [8.882, 2.516, 6.7], [1.092, 0.359, 13.028], [2.77, 6.05, 5.874], [9.294, 1.554, 13.255], [8.828, 3.955, 5.923], [6.67, 3.954, 9.273], [2.35, 8.626, 5.992], [1.227, 9.735, 6.328], [0.906, 8.071, 13.362], [0.4, 5.769, 11.776], [7.623, 1.512, 6.433], [4.383, 8.491, 10.114], [9.323, 7.994, 6.646], [2.569, 5.204, 9.311], [2.025, 3.406, 5.612], [4.542, 7.228, 9.157], [2.175, 1.933, 7.662], [5.344, 1.277, 12.314], [8.848, 10.404, 11.133], [0.095, 1.179, 9.497], [4.255, 1.556, 13.396], [5.944, 7.46, 8.339], [6.15, 8.318, 6.959], [4.971, 0.049, 11.3], [0.11, 6.657, 13.157], [0.429, 7.594, 9.398], [2.82, 0.35, 9.792], [8.635, 5.38, 8.074], [1.447, 2.0, 6.205], [6.857, 0.89, 12.788], [7.92, 1.926, 10.274], [8.164, 8.068, 14.119], [0.4, 1.82, 13.246], [0.307, 4.28, 11.117], [1.71, 0.561, 5.484], [5.498, 2.506, 11.172], [6.648, 1.834, 18.45], [3.375, 7.465, 6.442], [9.518, 6.581, 5.864], [8.379, 0.359, 12.673], [7.717, 8.217, 6.539], [4.013, 5.839, 9.856], [3.365, 7.484, 8.068], [2.111, 4.739, 6.588], [1.88, 9.415, 13.279], [8.258, 4.146, 9.049], [6.875, 0.624, 7.599], [3.033, 4.495, 7.883], [9.944, 7.774, 8.152], [8.639, 9.526, 13.51], [0.496, 2.975, 12.046], [5.924, 9.937, 7.051], [8.842, 2.826, 8.298], [0.191, 8.437, 10.629], [4.935, 7.755, 5.987], [0.576, 4.932, 7.086], [10.242, 9.147, 5.958], [1.458, 6.418, 9.153], [8.984, 0.753, 9.752], [6.424, 2.425, 9.88], [5.98, 1.523, 8.591], [9.016, 6.991, 13.195], [3.662, 9.806, 10.786], [9.35, 4.332, 10.298], [0.432, 5.58, 14.282], [1.67, 0.915, 8.815], [10.326, 1.927, 6.328], [8.086, 10.448, 8.444], [1.696, 4.162, 10.179], [2.718, 9.205, 11.9], [8.468, 9.605, 20.125], [4.799, 10.37, 16.524], [1.482, 5.385, 24.077], [0.216, 4.157, 15.61], [8.488, 6.83, 22.547], [8.395, 4.316, 20.099], [10.198, 9.906, 18.378], [8.468, 11.09, 18.607], [2.905, 4.8, 18.96], [10.238, 1.92, 18.417], [6.73, 2.994, 22.071], [10.106, 3.189, 19.971], [1.476, 2.942, 24.014], [2.819, 9.467, 14.562], [3.231, 4.237, 23.653], [3.224, 7.34, 18.358], [6.732, 4.244, 23.658], [8.943, 4.291, 16.389], [4.985, 10.636, 24.074], [3.369, 3.153, 19.927], [10.229, 8.237, 22.056], [1.46, 0.642, 18.628], [8.46, 1.818, 20.36], [6.684, 4.418, 18.111], [6.712, 3.252, 19.933], [4.995, 10.973, 18.717], [6.735, 10.964, 22.26], [8.488, 10.642, 24.071], [6.779, 8.408, 19.941], [3.235, 5.708, 22.262], [3.307, 1.864, 18.287], [3.199, 8.481, 20.028], [10.232, 10.963, 22.25], [0.122, 4.812, 18.974], [3.23, 2.987, 22.066], [1.44, 9.722, 20.147], [4.986, 1.579, 22.551], [10.235, 9.491, 23.64], [1.483, 1.576, 22.539], [10.224, 2.991, 22.06], [1.646, 10.562, 16.662], [1.579, 7.611, 16.464], [6.718, 9.812, 18.355], [8.484, 2.949, 24.023], [4.986, 6.826, 22.55], [6.789, 7.243, 18.227], [3.237, 9.489, 23.644], [6.746, 8.242, 22.065], [3.239, 8.236, 22.061], [3.237, 10.96, 22.253], [4.979, 5.388, 24.082], [6.6, 7.907, 14.047], [5.009, 9.6, 20.187], [1.485, 8.194, 24.009], [4.954, 1.775, 20.377], [3.193, 8.78, 16.612], [10.187, 8.455, 19.957], [8.495, 8.198, 24.022], [6.734, 5.715, 22.268], [8.613, 8.057, 15.671], [8.483, 1.583, 22.545], [1.484, 6.822, 22.543], [1.502, 6.132, 18.225], [4.978, 2.944, 24.027], [8.503, 7.089, 20.375], [4.99, 8.195, 24.02], [8.484, 5.392, 24.078], [10.234, 5.709, 22.257], [5.004, 7.103, 20.399], [6.74, 9.492, 23.65], [10.231, 4.238, 23.649], [1.486, 10.636, 24.064], [10.188, 7.348, 18.19], [5.053, 4.31, 20.188], [5.165, 2.867, 15.778], [10.45, 8.972, 16.486], [3.658, 1.44, 15.548], [4.701, 7.562, 16.268], [1.518, 2.138, 20.322], [8.536, 5.733, 18.449], [6.471, 8.702, 16.42], [1.458, 7.115, 20.32], [1.62, 4.804, 16.665], [3.238, 9.827, 18.461], [0.94, 2.518, 14.59], [7.511, 7.79, 10.911], [4.95, 5.843, 18.604], [8.247, 0.795, 16.624], [7.137, 2.819, 16.537], [4.138, 5.493, 14.382]]}, "notes_on_the_results": {"known_limit": "Where our DFT code holds a lanthanide's 4f shell in the core, it uses pslibrary's PAW files with an added f projector. That projector was set by agreement with VASP, so a repeat in VASP isn't wholly independent. "}, "run_times": ["melt and quench of 2 cells with the learned potential PET-MAD, 64 runs (162 atoms): 1,912 to 5,877 s each on 4 vCPUs (AMD EPYC, Intel Xeon).", "r²SCAN relaxation in our DFT code, 126 runs (162 atoms): 134 to 1,678 s each on 16 vCPUs (AMD EPYC, Intel Xeon).", "HSE06 single point in our DFT code, 4 runs (162 atoms): 499 to 772 s each on 16 vCPUs (AMD EPYC)."]}